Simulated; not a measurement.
{"formula": "La2MgCo", "space_group": "C2/m", "property": "plasma frequency and Fermi velocity", "method": {"name": "r²SCAN", "program": "The DFT code and BoltzTraP2 26.3.1", "known_error": "In our tests on 28 metals, its plasma frequencies missed the measured ones by 13% in the median and were mostly too high, most of all in the magnets Fe and FeSn, at 1.7 and 2.6 times the measured."}, "notes": ["BoltzTraP2 interpolated the bands from 6464 irreducible k-points. The sums over the Fermi surface are at 300 K, without spin–orbit coupling. The plasma frequency is Drude's, unscreened. All electrons are taken to have one mean free path λ, which isn't calculated. Correlations that make electrons heavier are left out.", "The remaining notes are on the crystal's structure and ground state.", "r²SCAN puts the magnetic metals Cr, Fe and Co too low in energy beside many of their compounds, so one that has been made can seem unstable, most of all where that element is among its competing phases."], "caution": "The crystal's structure or ground state is in some doubt; see the notes after the results.", "values": {"plasma_frequency_eV": 2.42, "rms_fermi_velocity_1e5_m_per_s": 2.88, "resistivity_times_mean_free_path_1e-16_ohm_m2": 26.7, "lowest_plasma_frequency_eV": 2.13, "highest_plasma_frequency_eV": 2.66, "resistivity_times_mean_free_path_along_best_axis_1e-16_ohm_m2": 22.5, "resistivity_times_mean_free_path_along_worst_axis_1e-16_ohm_m2": 34.3}, "structure": {"cell": {"a": 17.212, "b": 3.813, "c": 7.38, "beta": 113.1}, "sites": [["La", "4i", 0.137, 0, 0.1162], ["La", "4i", 0.1616, 0, 0.6527], ["Mg", "4i", 0.4892, 0, 0.2682], ["Co", "4i", 0.3144, 0, 0.0755]], "relaxed_in": "r²SCAN", "starting_structure": "a calculated one from the Alexandria database"}, "ground_state": {"method": "r²SCAN", "program": "dft", "energy_above_hull_meV_per_atom": 76, "magnetic_order": "none"}, "notes_on_the_results": {"notes": ["The plasma frequency is 2.66 eV along b, 2.43 at 14° from c and 2.13 at 14° from the normal to the bc plane, with a root mean square of 2.42. On their own k-mesh, these sums have 0.75 states per eV and atom at the Fermi level.", "The resistivity times λ is 22.5 × 10⁻¹⁶ Ω m² along b, 25.8 at 12° from c and 34.3 at 12° from the normal to the bc plane, with a harmonic mean of 26.7.", "The remaining notes are on the crystal's structure and ground state.", "Started from a learned potential's guess instead, DFT relaxes the crystal into another form, with space group C2/m and 28.38 Å³ per atom, which is 24 meV per atom lower.", "Another structure of this formula, one from Alexandria in space group C2/m too, with much the same sites, lies 23 meV per atom below the crystal."]}, "run_times": {"this_property": ["r²SCAN single point with band energies, 13 runs (8 atoms, 200 k-points): from 13 s (bands at 112 k-points) to 56 s (bands at 1,616 k-points) on 16 vCPUs (AMD EPYC), summing to 7.0 min.", "BoltzTraP2, band interpolation and Boltzmann transport, 4 runs (8 atoms, 7 bands): from 4 s (112 irreducible k-points) to 22 s (2,017 irreducible k-points) on 4 vCPUs (AMD EPYC), summing to 36 s.", "BoltzTraP2, band interpolation and Boltzmann transport (8 atoms, 7 bands, 6,464 irreducible k-points): 2.0 min on 32 vCPUs (AMD EPYC).", "Together these used 3.0 vCPU-hours."]}}